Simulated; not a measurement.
{"formula": "Ru3PdGa4", "space_group": "Pmmm", "property": "optical response and colour of a metal", "method": {"name": "r²SCAN", "program": "dft", "known_error": "In our tests on 21 metals, its reflectance near 633 nm missed the measured one by 4 percentage points in the median, but by 19 to 28 in copper, TiN and AuAl₂, and in an earlier test by 38 in VN."}, "notes": ["The spectrum is that of independent particles, without local fields or spin–orbit coupling. The free electrons' damping isn't calculated, but taken as 0.1 eV. The transitions between bands are smeared by 0.1 eV, and their lifetimes, which would smooth peaks and dips, are left out.", "A reflectance is a flat surface's at normal incidence, and the colour is that of its mirror reflection in daylight. They and ε are means over polarisations. The film is free-standing and has that mean ε, and the sunlight is AM1.5G. The sphere is far smaller than the wavelength, and a value for a range is a mean over photon energy.", "The lowest plasmon is taken as the first energy at which ε₁ rises through zero with an ε₂ under 2, or under 5 if that zero is sharp. The strongest peak of energy loss can lie far higher. Over 8 eV ε₁ often grazes zero, so the plasmon can be many eV wide, and another zero could have counted. Its energy hasn't been tested against measurement."], "structure": {"cell": {"a": 3.06, "b": 4.209, "c": 8.483}, "sites": [["Ru", "1a", 0, 0, 0], ["Ru", "2r", 0, 0.5, 0.2582], ["Pd", "1c", 0, 0, 0.5], ["Ga", "1f", 0.5, 0.5, 0], ["Ga", "1h", 0.5, 0.5, 0.5], ["Ga", "2s", 0.5, 0, 0.2408]], "relaxed_in": "r²SCAN", "starting_structure": "a calculated one from the Alexandria database"}, "values": {"unscreened_plasma_energy_of_free_electrons_eV": 5.09, "least_unscreened_plasma_energy_over_polarisations_eV": 4.61, "polarisation_of_plasmon_and_onset": "along b", "lowest_plasmon_eV": 19.62, "interband_onset_eV": null, "reflectance_percent": {"450 nm": 47, "550 nm": 47, "633 nm": 47, "650 nm": 47}, "permittivity_at_633_nm": {"ε1": 3.5, "ε2": 16}, "interband_ε2": {"0.5 eV": 37, "0.75 eV": 32, "1 eV": 18, "1.25 eV": 13, "1.5 eV": 12, "2 eV": 15, "3 eV": 13, "5 eV": 6.3}, "colour_CIELAB": {"L*": 74, "a*": 0, "b*": -1, "C*": 1}, "sunlight_absorbed_by_an_opaque_piece_percent": 46, "daylight_through_a_10_nm_film_percent": 28, "width_of_hyperbolic_range_eV": 0.0, "absorption_of_a_small_sphere_in_water_um2_per_um3": {"400 to 700 nm": 15, "700 to 1350 nm": 8.3}, "mean_interband_ε2_from_800_to_2500_nm": 21}, "ground_state": {"method": "r²SCAN", "program": "dft", "energy_above_hull_meV_per_atom": 2, "magnetic_order": "none"}, "notes_on_the_results": {"notes": ["The free electrons' plasma energy is 5.09 eV (5.1 along a, 5.5 along b and 4.6 along c). The plasmon is given for light polarised along b, where the crystal conducts best. That polarisation's ε₁ first rises through zero at 1.48 eV, but with an ε₂ of 11 that is too damped to count as a plasmon. The lowest zero that is sharp, or has little loss, is the plasmon at 19.62 eV.", "Up to 8 eV, the mean ε₂ of the transitions between bands has local peaks of 16 at 2.4 eV and 11 at 7.1 eV. For light polarised along b, the ε₂ of the transitions between bands is already over 1 at 0.3 eV, the lowest energy that is looked at, so no onset is given. A clear window, in which it stays under 1 just above the plasmon, is looked for only where the plasmon lies under 5 eV.", "At 633 nm, depending on the polarisation, it reflects 49% along a, 45% along b and 46% along c, a contrast of 4 points.", "Between 0.5 and 5 eV, a small sphere of it in water absorbs with its most prominent peak at 4.88 eV, where its cross-section for each volume is 51 μm² per μm³ and ε is 1.1 + 6.7i for the polarisation that absorbs most. The sphere's plasmon needs ε₁ near −3.5 and a small ε₂.", "From 2.67 eV to 3.28 eV, ε₁ is negative for one polarisation and positive for another, and that is the widest of several such stretches. But to count as hyperbolic it has to be larger in size than ε₂ in both, and no such range is 0.05 eV wide. Within that stretch it comes nearest at 2.88 eV, where ε is −3.0 + 16i along a, 2.6 + 14i along b and 1.6 + 11i along c."]}, "run_times": {"this_property": ["r²SCAN single point with independent-particle optics (8 atoms, 528 k-points, 55 empty bands): 29 min on 4 vCPUs (AMD EPYC)."]}}